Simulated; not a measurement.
{"material": "amorphous SiO₂/largely crystalline HfO₂ with an oxide layer of 50% C and 50% Y", "family": "dipole layers between amorphous silica and largely crystalline hafnia", "design": {"dopant": "Y", "codopant": "C", "share": 50}, "added_cations_1e14_per_cm2": {"C": 3.63, "Y": 3.63}, "method": "Learned potentials made this structure. NEP89 quenched the two films, and PET-MAD relaxed them, and then, with every mass set to 25 u, melted the middle of the stack at 5000 K, held it at 3200 K for 4.5 ps, cooled it to 1400 K in 9 ps and then to 100 K, and relaxed it. r²SCAN at 500 eV (PAW, Γ point, dipole correction) then relaxed it for up to 12 steps, towards 0.12 eV/Å. Atoms tagged 0 stayed where the potentials put them, and those tagged 2 moved as one body. The undoped stacks' and crystalline oxides' values were calculated beforehand in the DFT code, with the same PAW files. A threshold shift is the vacuum step of a blank, which is the same stack with a layer of HfO₂, less this stack's. In trials with C alone, no chain of bonds joined the silica to the hafnia in 12 of 16 cells. The shift of such a cell is that of two separate faces with the oxide between them, and not of a bonded gate stack. About half of the carbon was free CO₂.", "check_against_measurements": "This method missed its check: for six elements, differences between mean shifts were 0.32 V off, where 0.25 was allowed and predicting no change gives 0.44. That supports a large change's direction, and not its size. The other quantities are unchecked. No measured shift was compared for C. Measured with Y alone, in other stacks: −0.14 V for 0.1 nm of its oxide, and −0.22 V for 0.7 nm (Zheng et al., IEEE Transactions on Electron Devices, 2022).", "limits": "There is no silicon channel, gate metal or fixed charge, and the layer was put at the interface by hand. The potentials have no explicit long-range electrostatics. PET-MAD's energies favour large dipoles more than r²SCAN's do, so it probably exaggerates differences between layers. The slab's free faces can set its gap. The melt's height is fixed by an assumed volume for each oxide, which the added thickness mostly repeats.", "note": "This is one small glass. Its step scatters from glass to glass by 0.6 to 1.2 V, depending on the layer, so only the mean of many is a prediction. A state's shares are as the DFT code divides it among the atoms, and another division would give other shares.", "zero_of_the_shifts": "The blank only adds HfO₂ to HfO₂, which should shift nothing, yet its vacuum step lies 0.26 ± 0.05 V from that of the stack with no layer, for an unknown cause. So the zero of these shifts is unsure by about that much, and those from the blank were mostly more negative than the measured ones.", "threshold_shift_of_all_cells_V": {"mean": -0.481, "standard_error": 0.088, "cells": 124, "mean_from_the_stack_with_no_layer": -0.215}, "r2SCAN": {"vacuum_step_hafnia_less_silica_eV": -1.387, "slab_gap_eV": 4.313, "highest_filled_state_shares": {"O": 0.95, "Si": 0.04, "Hf": 0.0, "C": 0.0, "Y": 0.01}, "lowest_empty_state_shares": {"O": 0.42, "Si": 0.0, "Hf": 0.54, "C": 0.01, "Y": 0.03}, "threshold_shift_V": 0.285, "largest_force_left_eV_per_angstrom": 0.478, "dopants": {"C": {"effective_coordination_number": 2.48, "oxygen_bond_angstrom": 1.222, "share_of_its_oxygens_on_Si": 0.0, "share_of_its_oxygens_on_Hf": 0.3}, "Y": {"effective_coordination_number": 5.76, "oxygen_bond_angstrom": 2.314, "share_of_its_oxygens_on_Si": 0.54, "share_of_its_oxygens_on_Hf": 0.38}}, "Si_O_Si_bridges": 44, "oxygens_on_one_Si": 8, "O_O_bonds": 0}, "structure_from_the_learned_potentials": {"cell_angstrom": [10.5, 10.5, 30.0], "elements": "O Si O Si O O Si Si O Si O Si O O O O Si O O O O Si Si O O O Si O O O O O Si O O O O Si O O O O Si O O Si Si Si O O O Si O O Si O O O O O O Si Si O O O O O Si Si Si Si O O O O O Hf O Hf O Hf O O O O Hf O O O Hf O O O Hf Hf O O O O O Hf O O O Hf O O O O O Hf Hf Hf Hf Hf Hf O O Hf O O O O Hf Hf O Hf O O Hf O Hf O O O O Hf Hf Hf O O O O O O C O Y Y C O O O O C Y Y O O O O O O O C", "tags": "1100011110000011101010000110011010101000100101000000110010011111111111001212111211112212122112111112212212221221121221222122121222221111221212111111111111111111111111", "positions_angstrom": [[2.646, 0.075, 13.08], [6.905, 2.231, 11.295], [5.775, 4.204, 5.641], [0.482, 7.724, 6.284], [7.397, 4.171, 7.651], [2.706, 3.769, 10.078], [5.54, 10.198, 11.03], [4.124, 10.281, 13.699], [6.603, 3.51, 12.29], [7.151, 4.893, 6.204], [1.87, 5.605, 8.52], [2.647, 4.184, 8.53], [4.549, 8.046, 6.542], [10.038, 4.964, 7.516], [6.985, 2.595, 9.744], [6.821, 5.323, 10.527], [6.396, 6.737, 9.877], [0.224, 9.252, 5.74], [7.767, 7.583, 9.617], [6.677, 8.81, 7.655], [5.619, 1.287, 11.554], [1.114, 0.074, 6.193], [10.056, 5.0, 5.885], [2.691, 8.866, 8.445], [0.391, 0.531, 7.561], [0.977, 4.71, 12.001], [2.416, 4.037, 11.64], [0.072, 7.45, 7.86], [1.223, 1.496, 5.411], [10.166, 5.849, 10.032], [0.372, 1.315, 12.228], [8.544, 4.627, 5.38], [2.925, 9.307, 10.017], [0.797, 4.043, 5.404], [2.649, 2.474, 12.208], [3.434, 2.932, 5.696], [6.937, 10.004, 10.211], [5.918, 7.465, 7.173], [4.088, 4.281, 7.795], [10.306, 6.548, 5.402], [3.981, 8.999, 14.678], [8.363, 1.619, 7.746], [0.286, 5.98, 8.54], [9.735, 3.343, 10.769], [2.669, 10.062, 6.246], [7.1, 5.129, 12.118], [9.507, 0.617, 8.368], [7.537, 9.067, 9.001], [5.611, 6.534, 8.466], [2.092, 7.518, 6.232], [8.942, 9.605, 8.473], [4.738, 3.371, 6.598], [8.248, 1.538, 11.873], [9.887, 1.006, 9.862], [7.131, 2.637, 8.136], [1.788, 3.089, 7.658], [8.761, 5.242, 12.277], [5.706, 2.26, 7.369], [6.842, 6.506, 6.236], [6.143, 5.956, 13.057], [4.4, 10.022, 9.944], [9.703, 1.79, 11.217], [3.789, 8.891, 16.357], [5.492, 7.596, 10.861], [3.577, 4.868, 12.382], [2.824, 8.15, 11.116], [5.084, 9.588, 12.52], [2.05, 0.162, 10.534], [1.935, 0.961, 11.937], [10.008, 4.843, 11.284], [1.808, 2.898, 6.02], [3.081, 8.616, 6.88], [0.286, 3.005, 19.017], [2.068, 8.983, 24.616], [9.081, 0.14, 20.931], [5.568, 8.981, 24.612], [3.052, 5.906, 18.803], [0.38, 6.862, 20.467], [9.157, 7.978, 20.636], [3.819, 2.584, 24.178], [2.08, 2.703, 20.783], [3.875, 1.716, 20.528], [3.385, 7.377, 16.498], [3.819, 8.469, 19.034], [3.821, 4.053, 22.787], [7.321, 4.052, 22.796], [7.371, 1.545, 20.472], [2.077, 6.54, 24.56], [0.49, 8.172, 18.642], [0.318, 4.056, 22.799], [7.318, 2.579, 24.182], [2.58, 9.896, 16.895], [5.595, 0.162, 20.86], [9.068, 6.539, 24.567], [5.809, 4.127, 19.17], [0.344, 1.562, 20.495], [2.02, 8.041, 20.698], [7.39, 8.266, 18.858], [2.003, 5.425, 20.994], [2.072, 3.732, 24.608], [7.322, 1.327, 22.596], [3.753, 6.926, 20.422], [3.827, 6.581, 22.602], [0.311, 1.33, 22.601], [0.273, 5.512, 18.928], [5.571, 5.17, 23.084], [0.316, 9.302, 22.802], [7.321, 6.58, 22.605], [9.102, 2.686, 20.887], [3.817, 9.301, 22.795], [9.066, 3.731, 24.616], [9.129, 4.156, 19.482], [2.021, 4.156, 19.336], [3.82, 7.832, 24.188], [2.076, 9.548, 19.154], [0.318, 7.835, 24.195], [9.068, 5.172, 23.092], [2.077, 0.193, 20.883], [5.57, 1.288, 24.548], [7.319, 7.832, 24.192], [3.817, 1.326, 22.596], [7.439, 0.227, 18.932], [7.321, 9.299, 22.798], [5.57, 6.537, 24.561], [9.094, 9.462, 19.266], [0.317, 2.584, 24.186], [3.815, 0.547, 18.917], [5.57, 10.415, 23.079], [0.321, 6.582, 22.61], [9.066, 8.983, 24.62], [2.067, 10.419, 23.085], [5.566, 3.729, 24.608], [7.341, 6.878, 20.428], [5.671, 2.693, 20.684], [5.45, 5.432, 20.729], [9.14, 5.463, 21.007], [2.067, 1.292, 24.552], [9.067, 10.419, 23.086], [5.669, 9.432, 19.139], [2.072, 5.172, 23.086], [5.607, 7.944, 20.613], [9.065, 1.288, 24.559], [7.513, 2.995, 18.973], [0.272, 0.208, 18.956], [3.114, 3.066, 15.561], [9.922, 5.762, 15.95], [5.695, 3.842, 16.459], [8.493, 8.592, 13.023], [4.287, 7.168, 12.482], [1.64, 6.49, 17.17], [9.511, 8.255, 13.46], [5.692, 2.679, 17.04], [4.618, 1.105, 14.463], [5.564, 4.869, 17.194], [5.121, 9.635, 17.005], [9.767, 4.731, 15.424], [4.013, 1.254, 16.844], [4.604, 3.22, 13.614], [5.834, 3.932, 15.202], [1.872, 4.113, 17.112], [0.029, 7.912, 13.906], [3.849, 3.262, 19.022], [7.492, 5.46, 19.042], [2.279, 5.112, 15.208], [9.608, 3.706, 14.93], [2.435, 4.106, 15.938]]}, "structure_after_r2SCAN": {"cell_angstrom": [10.5, 10.5, 30.0], "elements": "O Si O Si O O Si Si O Si O Si O O O O Si O O O O Si Si O O O Si O O O O O Si O O O O Si O O O O Si O O Si Si Si O O O Si O O Si O O O O O O Si Si O O O O O Si Si Si Si O O O O O Hf O Hf O Hf O O O O Hf O O O Hf O O O Hf Hf O O O O O Hf O O O Hf O O O O O Hf Hf Hf Hf Hf Hf O O Hf O O O O Hf Hf O Hf O O Hf O Hf O O O O Hf Hf Hf O O O O O O C O Y Y C O O O O C Y Y O O O O O O O C", "tags": "1100011110000011101010000110011010101000100101000000110010011111111111001212111211112212122112111112212212221221121221222122121222221111221212111111111111111111111111", "positions_angstrom": [[2.76, 0.051, 13.076], [6.944, 2.239, 11.298], [5.775, 4.204, 5.641], [0.482, 7.724, 6.284], [7.397, 4.171, 7.651], [2.711, 3.728, 10.059], [5.549, 10.23, 10.98], [4.23, 10.078, 13.622], [6.657, 3.515, 12.291], [7.151, 4.893, 6.204], [1.87, 5.605, 8.52], [2.647, 4.184, 8.53], [4.549, 8.046, 6.542], [10.038, 4.964, 7.516], [7.001, 2.594, 9.743], [6.897, 5.306, 10.512], [6.425, 6.708, 9.865], [0.224, 9.252, 5.74], [7.776, 7.585, 9.608], [6.677, 8.81, 7.655], [5.629, 1.312, 11.556], [1.114, 0.074, 6.193], [10.056, 5.0, 5.885], [2.691, 8.866, 8.445], [0.391, 0.531, 7.561], [1.053, 4.699, 12.001], [2.473, 3.99, 11.626], [0.072, 7.45, 7.86], [1.223, 1.496, 5.411], [10.19, 5.809, 10.036], [0.39, 1.22, 12.261], [8.544, 4.627, 5.38], [2.943, 9.282, 10.013], [0.797, 4.043, 5.404], [2.643, 2.412, 12.175], [3.434, 2.932, 5.696], [6.941, 10.03, 10.181], [5.918, 7.465, 7.173], [4.088, 4.281, 7.795], [10.306, 6.548, 5.402], [4.039, 8.69, 14.439], [8.363, 1.619, 7.746], [0.286, 5.98, 8.54], [9.818, 3.285, 10.818], [2.669, 10.062, 6.246], [7.173, 5.127, 12.11], [9.507, 0.617, 8.368], [7.537, 9.067, 9.001], [5.611, 6.534, 8.466], [2.092, 7.518, 6.232], [8.942, 9.605, 8.473], [4.738, 3.371, 6.598], [8.266, 1.508, 11.874], [9.901, 0.984, 9.864], [7.131, 2.637, 8.136], [1.788, 3.089, 7.658], [8.836, 5.205, 12.28], [5.706, 2.26, 7.369], [6.842, 6.506, 6.236], [6.274, 6.027, 13.031], [4.394, 10.054, 9.915], [9.739, 1.728, 11.241], [3.932, 8.391, 16.116], [5.487, 7.537, 10.823], [3.707, 4.734, 12.328], [2.869, 8.127, 11.11], [5.178, 9.514, 12.408], [2.042, 0.102, 10.551], [1.954, 0.893, 11.951], [10.074, 4.797, 11.29], [1.808, 2.898, 6.02], [3.081, 8.616, 6.88], [0.55, 2.219, 18.765], [2.337, 8.203, 24.349], [9.325, -0.633, 20.666], [5.837, 8.2, 24.345], [3.24, 5.177, 18.525], [0.644, 6.093, 20.22], [9.42, 7.205, 20.351], [4.088, 1.803, 23.912], [2.34, 1.961, 20.528], [4.132, 0.97, 20.294], [3.449, 6.89, 16.106], [4.065, 7.693, 18.737], [4.09, 3.273, 22.521], [7.59, 3.271, 22.53], [7.625, 0.765, 20.217], [2.346, 5.76, 24.294], [0.799, 7.4, 18.357], [0.587, 3.276, 22.533], [7.587, 1.798, 23.916], [2.813, 9.419, 16.762], [5.899, -0.604, 20.628], [9.337, 5.759, 24.301], [6.112, 3.364, 18.872], [0.606, 0.796, 20.243], [2.278, 7.289, 20.445], [7.641, 7.483, 18.595], [2.273, 4.663, 20.725], [2.341, 2.951, 24.341], [7.591, 0.546, 22.33], [4.001, 6.164, 20.146], [4.096, 5.801, 22.335], [0.58, 0.55, 22.335], [0.5, 4.753, 18.68], [5.84, 4.39, 22.818], [0.585, 8.521, 22.536], [7.59, 5.799, 22.339], [9.364, 1.914, 20.632], [4.086, 8.521, 22.529], [9.335, 2.95, 24.349], [9.393, 3.368, 19.221], [2.257, 3.399, 19.065], [4.089, 7.052, 23.922], [2.34, 8.803, 18.894], [0.587, 7.054, 23.929], [9.337, 4.391, 22.825], [2.359, -0.549, 20.604], [5.839, 0.507, 24.281], [7.588, 7.051, 23.926], [4.086, 0.546, 22.33], [7.689, -0.548, 18.664], [7.59, 8.518, 22.531], [5.839, 5.757, 24.295], [9.335, 8.69, 19.007], [0.586, 1.803, 23.919], [4.224, -0.23, 18.73], [5.838, 9.635, 22.812], [0.59, 5.802, 22.344], [9.335, 8.202, 24.353], [2.336, 9.638, 22.818], [5.835, 2.949, 24.342], [7.587, 6.099, 20.147], [5.918, 1.953, 20.384], [5.712, 4.677, 20.436], [9.39, 4.687, 20.736], [2.336, 0.511, 24.286], [9.336, 9.638, 22.819], [5.906, 8.677, 18.878], [2.34, 4.392, 22.819], [5.856, 7.186, 20.336], [9.334, 0.508, 24.292], [7.783, 2.183, 18.706], [0.514, -0.576, 18.73], [3.268, 2.356, 15.47], [10.205, 5.382, 15.569], [5.733, 3.715, 16.31], [10.225, 8.621, 12.239], [4.339, 7.042, 12.471], [1.852, 5.834, 16.945], [10.988, 8.027, 12.879], [5.958, 2.494, 16.789], [4.893, 0.776, 14.442], [5.558, 4.628, 17.159], [5.344, 8.98, 16.742], [9.917, 4.37, 15.052], [4.393, 0.774, 16.781], [4.586, 2.932, 13.546], [5.724, 3.898, 15.057], [1.928, 3.457, 16.877], [1.243, 7.421, 13.538], [4.056, 2.427, 18.646], [7.766, 4.663, 18.756], [2.495, 4.373, 14.956], [9.626, 3.368, 14.565], [2.562, 3.399, 15.756]]}, "run_times": ["melt and quench of 2 cells with the learned potential PET-MAD, 64 runs (166 atoms): 2,106 to 6,745 s each on 4 vCPUs (AMD EPYC, Intel Xeon).", "r²SCAN relaxation, 125 runs (166 atoms): 161 to 999 s each on 16 vCPUs (AMD EPYC, Intel Xeon).", "HSE06 single point, 4 runs (166 atoms): 435 to 1,223 s each on 16 vCPUs (AMD EPYC, Intel Xeon)."]}